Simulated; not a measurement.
{"material": "amorphous SiO₂/largely crystalline HfO₂ with an oxide layer of 75% Ti and 25% Nb", "family": "dipole layers between amorphous silica and largely crystalline hafnia", "design": {"dopant": "Ti", "codopant": "Nb", "share": 25}, "added_cations_1e14_per_cm2": {"Nb": 1.81, "Ti": 5.44}, "method": "Learned potentials made this structure. NEP89 quenched the two films, and PET-MAD relaxed them, and then, with every mass set to 25 u, melted the middle of the stack at 5000 K, held it at 3200 K for 4.5 ps, cooled it to 1400 K in 9 ps and then to 100 K, and relaxed it. r²SCAN at 500 eV (PAW, Γ point, dipole correction) then relaxed it for up to 12 steps, towards 0.12 eV/Å. Atoms tagged 0 stayed where the potentials put them, and those tagged 2 moved as one body. The undoped stacks' and crystalline oxides' values were calculated beforehand in the DFT code, with the same PAW files. A threshold shift is the vacuum step of a blank, which is the same stack with a layer of HfO₂, less this stack's.", "check_against_measurements": "This method missed its check: for six elements, differences between mean shifts were 0.32 V off, where 0.25 was allowed and predicting no change gives 0.44. That supports a large change's direction, and not its size. The other quantities are unchecked. No measured shift was compared for Nb. Measured with Ti alone, in other stacks: about +0.25 V for 1 nm of its oxide (Maeng et al., Applied Physics Letters 96, 082905, 2010).", "limits": "There is no silicon channel, gate metal or fixed charge, and the layer was put at the interface by hand. The potentials have no explicit long-range electrostatics. PET-MAD's energies favour large dipoles more than r²SCAN's do, so it probably exaggerates differences between layers. The slab's free faces can set its gap. The melt's height is fixed by an assumed volume for each oxide, which the added thickness mostly repeats.", "note": "This is one small glass. Its step scatters from glass to glass by 0.6 to 1.2 V, depending on the layer, so only the mean of many is a prediction. A state's shares are as the DFT code divides it among the atoms, and another division would give other shares.", "zero_of_the_shifts": "The blank only adds HfO₂ to HfO₂, which should shift nothing, yet its vacuum step lies 0.26 ± 0.05 V from that of the stack with no layer, for an unknown cause. So the zero of these shifts is unsure by about that much, and those from the blank were mostly more negative than the measured ones. This layer's mean shift is negative from the blank and positive from the stack with no layer, so the calculation doesn't show which way it moves a threshold.", "threshold_shift_of_all_cells_V": {"mean": -0.107, "standard_error": 0.066, "cells": 125, "mean_from_the_stack_with_no_layer": 0.155}, "r2SCAN": {"vacuum_step_hafnia_less_silica_eV": -1.482, "slab_gap_eV": 3.188, "highest_filled_state_shares": {"O": 0.95, "Si": 0.0, "Hf": 0.04, "Ti": 0.0, "Nb": 0.0}, "lowest_empty_state_shares": {"O": 0.21, "Si": 0.0, "Hf": 0.02, "Ti": 0.76, "Nb": 0.01}, "threshold_shift_V": -0.144, "largest_force_left_eV_per_angstrom": 0.187, "dopants": {"Nb": {"effective_coordination_number": 5.49, "oxygen_bond_angstrom": 1.971, "share_of_its_oxygens_on_Si": 0.08, "share_of_its_oxygens_on_Hf": 0.83}, "Ti": {"effective_coordination_number": 5.11, "oxygen_bond_angstrom": 1.932, "share_of_its_oxygens_on_Si": 0.3, "share_of_its_oxygens_on_Hf": 0.7}}, "Si_O_Si_bridges": 42, "oxygens_on_one_Si": 12, "O_O_bonds": 0}, "structure_from_the_learned_potentials": {"cell_angstrom": [10.5, 10.5, 29.0], "elements": "O Si O O O O O O O O O O O Si Si Si O O Si Si O O O O Si Si O Si Si O Si O Si O O O O Si O Si Si O O O Si O O O O O Si O O O O O O O Si O Si O Si O O Si Si Si Si O O O O Hf O O O Hf O O O Hf O O Hf O O Hf Hf O O Hf O O O O Hf O O O O Hf Hf O Hf O Hf Hf O Hf O O O Hf O O Hf O O Hf O O O Hf Hf O Hf O O O O Hf Hf O O Hf O O O O O Hf O O O Ti O O O O Ti O O Ti Ti O O Ti O O Ti O O O O O Nb Nb O", "tags": "1001100011101111001100100000111001101100011111010110100111100001110011001211212221112211222111111221212222212112122211212211211122122112211122211111111111111111111111111", "positions_angstrom": [[5.509, 7.641, 9.336], [8.002, 7.991, 6.003], [7.133, 3.147, 7.374], [7.908, 6.591, 9.442], [1.204, 6.345, 10.65], [8.863, 3.274, 5.466], [6.727, 7.056, 5.616], [1.797, 2.548, 8.452], [1.809, 9.32, 14.115], [4.384, 3.332, 11.946], [0.33, 6.822, 13.171], [3.029, 1.208, 6.538], [9.309, 7.257, 18.458], [4.847, 4.828, 11.446], [9.776, 3.761, 11.538], [4.677, 5.712, 14.203], [7.755, 9.486, 5.341], [6.931, 1.698, 5.117], [0.998, 1.704, 15.23], [5.398, 10.484, 12.079], [6.109, 5.636, 7.749], [7.339, 0.576, 7.477], [10.47, 2.965, 10.328], [2.779, 5.827, 8.354], [5.842, 5.8, 6.162], [6.678, 1.872, 8.244], [9.803, 2.257, 7.921], [6.895, 0.259, 5.918], [4.405, 8.838, 9.456], [2.534, 2.139, 14.803], [0.335, 5.823, 11.926], [10.271, 7.116, 8.134], [10.006, 3.238, 6.603], [4.86, 9.835, 10.677], [3.615, 4.44, 14.363], [5.298, 10.439, 5.92], [3.567, 5.614, 10.869], [7.679, 1.711, 11.184], [10.113, 4.796, 7.049], [2.876, 5.554, 6.754], [8.895, 7.682, 8.792], [7.235, 2.146, 9.701], [8.46, 2.909, 11.966], [8.651, 0.44, 11.097], [0.418, 9.946, 13.537], [0.374, 1.088, 13.834], [8.03, 8.326, 7.587], [0.555, 4.234, 12.497], [1.516, 6.285, 6.17], [2.12, 4.446, 18.03], [9.936, 10.087, 10.611], [4.183, 9.732, 8.086], [9.682, 9.201, 14.373], [0.881, 2.665, 5.954], [4.234, 6.1, 6.031], [9.385, 8.764, 9.886], [6.413, 9.485, 12.858], [6.294, 1.323, 11.889], [2.625, 6.455, 9.87], [3.01, 3.944, 6.561], [10.464, 6.344, 6.71], [6.355, 4.455, 5.346], [4.367, 0.51, 7.124], [9.393, 5.332, 11.262], [0.356, 0.489, 9.6], [6.348, 6.239, 9.226], [2.219, 2.569, 6.873], [7.271, 3.165, 5.761], [0.386, 2.034, 9.1], [3.026, 8.039, 9.798], [9.401, 7.14, 5.704], [5.075, 1.674, 8.026], [5.634, 9.176, 18.454], [9.18, 10.062, 23.455], [4.055, 1.964, 20.103], [0.321, 9.849, 20.06], [5.68, 8.599, 22.062], [9.222, 5.788, 19.786], [2.18, 0.822, 21.875], [2.181, 3.347, 22.064], [7.43, 0.856, 23.831], [7.517, 8.415, 18.59], [2.16, 2.011, 18.394], [1.986, 7.228, 18.321], [7.429, 7.48, 22.352], [3.928, 6.106, 23.823], [6.968, 7.506, 14.39], [3.748, 9.078, 14.624], [2.18, 10.064, 23.457], [3.931, 8.914, 23.883], [9.178, 0.816, 21.872], [5.661, 0.396, 19.749], [3.956, 3.346, 16.812], [7.506, 4.656, 20.033], [4.138, 0.424, 13.056], [7.354, 7.169, 20.237], [0.384, 3.172, 18.446], [3.93, 0.856, 23.827], [2.18, 8.597, 22.064], [7.487, 9.919, 20.018], [5.681, 6.073, 21.87], [2.141, 5.824, 19.721], [3.93, 2.231, 22.356], [9.18, 3.342, 22.067], [5.68, 4.816, 23.452], [7.427, 3.666, 23.882], [3.928, 7.483, 22.354], [9.175, 0.579, 19.792], [7.429, 8.914, 23.879], [3.64, 8.561, 18.439], [0.459, 4.637, 19.923], [0.431, 3.663, 23.882], [9.214, 9.746, 18.136], [5.681, 10.065, 23.455], [9.182, 8.593, 22.064], [0.427, 6.104, 23.832], [2.088, 0.572, 19.778], [3.821, 9.969, 19.956], [9.183, 6.066, 21.871], [6.443, 1.498, 16.06], [2.174, 6.071, 21.873], [3.93, 3.666, 23.882], [0.375, 1.952, 20.203], [0.232, 6.896, 15.16], [0.429, 7.477, 22.357], [4.053, 7.144, 19.987], [5.733, 5.682, 19.726], [7.735, 8.452, 16.462], [0.43, 8.913, 23.883], [7.429, 6.107, 23.823], [0.206, 8.35, 16.593], [2.18, 4.815, 23.455], [7.429, 2.229, 22.357], [9.131, 4.381, 18.233], [3.819, 4.673, 19.92], [0.43, 2.228, 22.356], [5.68, 3.348, 22.061], [5.682, 3.896, 18.644], [6.049, 1.344, 18.005], [1.644, 5.689, 15.684], [5.682, 0.822, 21.875], [9.18, 4.814, 23.456], [0.428, 0.854, 23.827], [5.76, 5.525, 15.418], [4.019, 7.199, 14.165], [7.122, 9.328, 14.574], [0.28, 9.726, 11.942], [3.624, 8.708, 16.462], [5.964, 5.052, 10.278], [5.427, 5.526, 12.782], [0.458, 8.415, 18.699], [1.93, 9.675, 18.312], [5.6, 10.048, 15.267], [3.728, 3.262, 18.643], [4.051, 2.467, 13.559], [8.035, 0.365, 15.524], [7.361, 3.143, 16.644], [2.472, 4.044, 15.97], [9.173, 1.918, 18.28], [6.54, 6.554, 17.88], [9.622, 9.858, 16.295], [0.492, 0.542, 16.265], [0.728, 3.065, 16.144], [9.004, 5.982, 15.636], [7.416, 1.974, 20.174], [0.474, 7.2, 20.266], [7.264, 6.552, 15.995], [7.525, 3.21, 18.547], [5.482, 2.35, 14.505]]}, "structure_after_r2SCAN": {"cell_angstrom": [10.5, 10.5, 29.0], "elements": "O Si O O O O O O O O O O O Si Si Si O O Si Si O O O O Si Si O Si Si O Si O Si O O O O Si O Si Si O O O Si O O O O O Si O O O O O O O Si O Si O Si O O Si Si Si Si O O O O Hf O O O Hf O O O Hf O O Hf O O Hf Hf O O Hf O O O O Hf O O O O Hf Hf O Hf O Hf Hf O Hf O O O Hf O O Hf O O Hf O O O Hf Hf O Hf O O O O Hf Hf O O Hf O O O O O Hf O O O Ti O O O O Ti O O Ti Ti O O Ti O O Ti O O O O O Nb Nb O", "tags": "1001100011101111001100100000111001101100011111010110100111100001110011001211212221112211222111111221212222212112122211212211211122122112211122211111111111111111111111111", "positions_angstrom": [[5.479, 7.659, 9.337], [8.002, 7.991, 6.003], [7.133, 3.147, 7.374], [7.893, 6.622, 9.457], [1.164, 6.279, 10.554], [8.863, 3.274, 5.466], [6.727, 7.056, 5.616], [1.797, 2.548, 8.452], [1.926, 9.429, 14.0], [4.367, 3.36, 11.763], [0.236, 6.866, 12.992], [3.029, 1.208, 6.538], [9.34, 7.45, 18.275], [4.845, 4.863, 11.36], [9.766, 3.691, 11.52], [4.61, 5.764, 14.051], [7.755, 9.486, 5.341], [6.931, 1.698, 5.117], [0.972, 1.821, 15.071], [5.171, 10.557, 12.025], [6.109, 5.636, 7.749], [7.339, 0.576, 7.477], [10.485, 2.84, 10.366], [2.779, 5.827, 8.354], [5.842, 5.8, 6.162], [6.678, 1.872, 8.244], [9.803, 2.257, 7.921], [6.895, 0.259, 5.918], [4.359, 8.842, 9.436], [2.498, 2.275, 14.697], [0.28, 5.788, 11.822], [10.271, 7.116, 8.134], [10.006, 3.238, 6.603], [4.77, 9.907, 10.601], [3.52, 4.524, 14.179], [5.298, 10.439, 5.92], [3.576, 5.719, 10.874], [7.7, 1.63, 11.19], [10.113, 4.796, 7.049], [2.876, 5.554, 6.754], [8.895, 7.682, 8.792], [7.192, 2.084, 9.733], [8.455, 2.842, 11.979], [8.724, 0.405, 11.071], [0.54, 10.023, 13.401], [0.408, 1.164, 13.665], [8.03, 8.326, 7.587], [0.527, 4.233, 12.467], [1.516, 6.285, 6.17], [2.136, 4.6, 17.802], [10.0, 10.072, 10.541], [4.183, 9.732, 8.086], [9.837, 9.238, 14.23], [0.881, 2.665, 5.954], [4.234, 6.1, 6.031], [9.399, 8.741, 9.889], [5.644, 9.378, 13.042], [6.392, 1.122, 11.968], [2.602, 6.473, 9.845], [3.01, 3.944, 6.561], [10.464, 6.344, 6.71], [6.355, 4.455, 5.346], [4.367, 0.51, 7.124], [9.364, 5.236, 11.154], [0.379, 0.432, 9.477], [6.34, 6.272, 9.206], [2.219, 2.569, 6.873], [7.271, 3.165, 5.761], [0.397, 2.0, 9.075], [2.967, 8.065, 9.764], [9.401, 7.14, 5.704], [5.075, 1.674, 8.026], [5.698, 9.399, 18.23], [9.238, 10.189, 23.232], [4.125, 2.106, 19.854], [0.375, 9.984, 19.762], [5.738, 8.725, 21.839], [9.266, 5.95, 19.569], [2.238, 0.948, 21.652], [2.239, 3.473, 21.84], [7.489, 0.982, 23.608], [7.548, 8.589, 18.408], [2.197, 2.162, 18.177], [2.044, 7.367, 18.107], [7.488, 7.606, 22.128], [3.987, 6.233, 23.6], [6.709, 7.663, 14.334], [3.847, 9.066, 14.408], [2.239, 10.19, 23.233], [3.99, 9.041, 23.66], [9.236, 0.942, 21.649], [5.72, 0.57, 19.528], [3.966, 3.472, 16.596], [7.55, 4.793, 19.822], [3.917, 0.738, 12.822], [7.402, 7.301, 20.02], [0.403, 3.318, 18.262], [3.989, 0.983, 23.604], [2.239, 8.723, 21.841], [7.535, 10.061, 19.849], [5.739, 6.199, 21.647], [2.175, 5.956, 19.509], [3.988, 2.358, 22.133], [9.238, 3.468, 21.844], [5.739, 4.942, 23.229], [7.485, 3.792, 23.659], [3.987, 7.609, 22.13], [9.214, 0.729, 19.568], [7.487, 9.04, 23.655], [3.736, 8.688, 18.209], [0.505, 4.776, 19.732], [0.49, 3.79, 23.659], [9.144, 9.956, 17.885], [5.739, 10.191, 23.232], [9.24, 8.72, 21.841], [0.486, 6.231, 23.609], [2.158, 0.695, 19.534], [3.887, 10.116, 19.744], [9.242, 6.192, 21.648], [6.493, 1.79, 15.841], [2.233, 6.197, 21.65], [3.989, 3.792, 23.658], [0.421, 2.074, 19.982], [0.157, 7.046, 14.963], [0.488, 7.603, 22.134], [4.118, 7.29, 19.763], [5.761, 5.821, 19.527], [7.718, 8.62, 16.246], [0.489, 9.039, 23.66], [7.488, 6.234, 23.6], [0.216, 8.482, 16.448], [2.238, 4.941, 23.232], [7.487, 2.355, 22.134], [9.181, 4.562, 18.027], [3.848, 4.814, 19.708], [0.489, 2.354, 22.133], [5.738, 3.475, 21.838], [5.721, 4.071, 18.417], [6.205, 1.563, 17.797], [1.531, 5.786, 15.492], [5.741, 0.949, 21.651], [9.239, 4.94, 23.232], [0.486, 0.98, 23.604], [5.643, 5.6, 15.314], [3.863, 7.182, 13.917], [6.908, 9.513, 14.648], [0.426, 9.749, 11.82], [3.851, 8.563, 16.244], [5.959, 5.057, 10.209], [5.465, 5.506, 12.706], [0.55, 8.534, 18.453], [2.052, 9.813, 18.042], [5.507, 10.345, 15.336], [3.758, 3.413, 18.404], [3.971, 2.598, 13.405], [7.997, 0.508, 15.227], [7.433, 3.407, 16.42], [2.402, 4.175, 15.791], [9.205, 2.098, 18.076], [6.512, 6.743, 17.694], [9.606, 9.963, 16.084], [0.452, 0.672, 16.105], [0.665, 3.189, 15.966], [8.918, 6.169, 15.389], [7.471, 2.121, 19.966], [0.531, 7.332, 20.041], [7.158, 6.643, 15.813], [7.563, 3.385, 18.349], [5.454, 2.526, 14.306]]}, "run_times": ["melt and quench of 2 cells with the learned potential PET-MAD, 64 runs (169 atoms): 2,472 to 5,498 s each on 4 vCPUs (AMD EPYC, Intel Xeon).", "r²SCAN relaxation, 127 runs (169 atoms): 113 to 826 s each on 16 vCPUs (AMD EPYC, Intel Xeon).", "HSE06 single point, 4 runs (169 atoms): 507 to 950 s each on 16 vCPUs (AMD EPYC, Intel Xeon)."]}